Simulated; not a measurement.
{"material": "amorphous Zr₆₂Ti₂₇Y₁₁ oxide", "family": "amorphous high-κ oxides", "design": {"base": "Zr", "second": "Y", "second_percent": 11, "third": "Ti", "third_percent": 27, "fourth": null, "fourth_percent": 0, "nitrogen": 0}, "nominal_atomic_percent": {"O": 66.04, "Ti": 9.17, "Y": 3.74, "Zr": 21.05}, "method": "One cell of this glass, which learned potentials quenched from the melt and DFT then relaxed. One cell's values scatter about the glass's. Springs kept the hot anions from pairing. So fast a quench leaves more disorder than a real glass has, and the composition may really crystallise or unmix. VASP then calculated the cells in r²SCAN+rVV10 at one k-point, without spin. A cell counts as relaxed if no force is over 0.15 eV/Å. A learned potential proposes how the ions follow a strain or a field, and directions in which it slides are pinned. That can leave one cell's modulus a fifth too high. The moduli are Voigt's averages, an upper bound. Neighbours are counted within 1.32 times the cation's usual distance to its three nearest anions, and their means are over the cations. The mean bond length averages each kind of bond's median. The formation energy is from the elements' crystals and molecules, whose runs had their own cutoff and k-meshes, with no correction. The electrons' responses are plain r²SCAN's. The spectrum is of independent electrons on a finer mesh, with the empty bands raised by HSE06's shift. Tauc's line is fitted where α is 30,000 to 200,000 per cm, and no gap is given where it ends well below the cells' lowest transitions. The index is at 633 nm, from ε∞ in a finite field, with that spectrum's dispersion.", "check_against_measurements": {"summary": "Against measurements on dense films and bulk glasses of oxides and oxynitrides, this method's mean error, and its root-mean-square error in a change, were: density 1% low and 5% (45 cases); Young's modulus 18% low and 21% (29 cases); index 1% high and 3% (34 cases); dielectric constant κ 3% low and 37% (76 cases); Tauc gap 13% low and 23% (31 cases, and 1 with no value). Over amorphous materials of all sorts, they were 1% high and 2% for 50 bond lengths, and 1% high and 13% for 53 coordination numbers. No formation energy or thermal conductivity was compared.", "properties": {"density": {"bar": "met", "least_change_taken_as_resolved": "12%"}, "Young's modulus": {"bar": "missed, with an error in a change of 21% (23% among films), against a bar of 11% and 64% for predicting no change", "least_change_taken_as_resolved": "26%"}, "refractive index": {"bar": "missed, with an error in a change of 4.1% among films, against a bar of 3.5% and 19% for predicting no change", "least_change_taken_as_resolved": "7%"}, "dielectric constant κ": {"bar": "missed, with an error in a change of 37% (45% among films), against a bar of 15% and 90% for predicting no change", "least_change_taken_as_resolved": "57%"}, "Tauc gap": {"bar": "missed, with an error in a change of 23%, against a bar of 9% and 39% for predicting no change", "least_change_taken_as_resolved": "26%"}, "mean bond length": {"bar": "missed, with an error in a change of 2.7% among films, against a bar of 2% and 22% for predicting no change", "least_change_taken_as_resolved": "4%"}, "mean coordination number": {"bar": "missed, with an error in a change of 13% (15% among films), against a bar of 10% and 69% for predicting no change", "least_change_taken_as_resolved": "17%"}}}, "known_limit": "In the comparison with measurements, five of nine films with much La or Zr had a calculated κ of 1.6 to 1.8 times the measured one, though two of LaLuO₃ had a third too little. So a rise in κ that comes from adding either may not be real.", "atoms_in_the_cell": {"O": 66, "Ti": 9, "Y": 4, "Zr": 21}, "density_g_per_cm3": 5.222, "youngs_modulus_gpa": 132.266, "mean_coordination": 6.412, "mean_bond_length_angstrom": 2.127, "formation_energy_ev_per_atom": -3.624, "static_dielectric_constant": 25.252, "refractive_index": 2.244, "tauc_gap_ev": 4.395, "bulk_modulus_gpa": 107.467, "shear_modulus_gpa": 51.073, "electronic_dielectric_constant": 4.838, "hse06_gap_between_levels_at_gamma_ev": 4.572, "failures": [], "structure_from_the_learned_potential": {"cubic_cell_side_angstrom": 10.624, "positions_angstrom": {"O": [[2.602, 10.6, 7.417], [4.737, 0.212, 1.253], [5.007, 2.193, 6.586], [6.676, 9.652, 4.87], [8.671, 3.652, 2.049], [7.418, 10.406, 2.546], [6.683, 1.525, 4.369], [4.071, 7.795, 5.471], [1.059, 6.129, 0.58], [9.406, 2.013, 4.17], [0.402, 4.493, 6.693], [5.356, 9.43, 7.183], [4.824, 0.747, 8.801], [2.856, 4.256, 1.443], [0.193, 0.994, 6.23], [6.209, 3.153, 8.709], [1.367, 0.689, 10.204], [1.366, 8.203, 5.464], [6.06, 2.405, 2.189], [1.004, 5.774, 3.307], [10.217, 10.067, 3.917], [5.566, 6.066, 6.665], [4.292, 9.084, 3.023], [4.859, 5.467, 0.206], [2.325, 2.44, 8.013], [9.499, 0.374, 9.337], [1.929, 8.5, 2.956], [9.771, 7.319, 3.9], [4.392, 0.122, 4.956], [6.965, 1.375, 10.459], [10.18, 5.416, 9.252], [6.451, 7.511, 1.846], [9.511, 4.742, 4.859], [9.216, 6.206, 1.472], [2.374, 5.574, 8.97], [7.802, 2.413, 6.658], [4.193, 4.285, 7.579], [6.549, 4.229, 4.748], [0.276, 9.486, 7.773], [7.51, 0.208, 7.781], [8.044, 4.835, 7.307], [2.333, 5.514, 5.519], [1.079, 2.932, 2.328], [3.969, 2.783, 10.321], [9.475, 8.293, 9.704], [3.423, 7.151, 1.214], [3.864, 2.813, 3.929], [8.5, 3.501, 10.112], [1.905, 10.594, 4.687], [1.33, 2.805, 4.78], [10.131, 2.552, 8.084], [9.098, 9.288, 5.909], [1.165, 8.778, 0.461], [9.859, 0.993, 1.736], [2.937, 7.858, 8.006], [6.352, 4.92, 2.174], [9.343, 8.764, 1.702], [7.611, 6.136, 9.848], [7.295, 7.271, 4.473], [2.121, 0.535, 2.018], [4.242, 5.325, 3.346], [10.154, 6.956, 7.232], [3.99, 9.315, 10.036], [0.831, 3.337, 10.388], [7.583, 7.689, 7.552], [6.933, 9.252, 10.134]], "Ti": [[5.08, 6.322, 1.88], [8.626, 6.165, 8.267], [3.005, 8.999, 4.457], [2.907, 5.615, 0.262], [4.307, 2.57, 8.561], [0.314, 9.731, 5.685], [3.833, 9.519, 8.195], [5.408, 3.733, 3.451], [5.75, 0.013, 10.303]], "Y": [[8.169, 5.545, 3.414], [6.354, 3.692, 0.285], [2.973, 1.638, 5.766], [0.874, 7.456, 9.071]], "Zr": [[8.157, 2.018, 8.763], [0.396, 7.375, 2.138], [2.306, 4.278, 3.547], [9.762, 3.009, 5.937], [8.109, 1.796, 2.68], [8.78, 9.283, 7.976], [5.507, 0.207, 3.206], [0.639, 1.221, 3.465], [6.144, 7.895, 5.975], [3.542, 6.185, 6.926], [3.107, 9.345, 1.314], [7.879, 7.702, 0.421], [10.277, 10.186, 0.415], [2.218, 2.22, 0.776], [9.889, 4.462, 0.578], [6.283, 0.658, 6.187], [1.034, 4.075, 8.474], [6.2, 4.073, 6.787], [0.292, 6.228, 5.408], [8.436, 8.993, 3.861], [0.812, 0.82, 8.241]]}}, "structure_relaxed_by_dft": {"cubic_cell_side_angstrom": 10.612, "positions_angstrom": {"O": [[2.603, 10.591, 7.405], [4.693, 0.253, 1.234], [4.999, 2.194, 6.582], [6.683, 9.658, 4.882], [8.636, 3.643, 2.046], [7.38, 10.39, 2.53], [6.667, 1.547, 4.339], [4.078, 7.783, 5.453], [1.08, 6.092, 0.597], [9.378, 2.003, 4.165], [0.403, 4.498, 6.672], [5.348, 9.426, 7.184], [4.828, 0.758, 8.812], [2.854, 4.23, 1.465], [0.204, 0.979, 6.21], [6.215, 3.157, 8.708], [1.386, 0.663, 10.191], [1.367, 8.181, 5.463], [6.04, 2.413, 2.174], [0.978, 5.752, 3.305], [10.203, 10.043, 3.914], [5.563, 6.062, 6.664], [4.285, 9.082, 3.002], [4.855, 5.457, 0.222], [2.324, 2.444, 7.97], [9.493, 0.384, 9.332], [1.93, 8.468, 2.954], [9.75, 7.308, 3.897], [4.392, 0.121, 4.955], [6.976, 1.387, 10.466], [10.189, 5.408, 9.263], [6.452, 7.502, 1.851], [9.476, 4.734, 4.848], [9.211, 6.182, 1.452], [2.385, 5.573, 8.947], [7.789, 2.41, 6.641], [4.194, 4.28, 7.569], [6.533, 4.231, 4.74], [0.286, 9.472, 7.774], [7.507, 0.209, 7.767], [8.049, 4.821, 7.313], [2.34, 5.495, 5.499], [1.014, 2.948, 2.299], [3.933, 2.804, 10.292], [9.466, 8.274, 9.698], [3.422, 7.146, 1.182], [3.851, 2.809, 3.92], [8.543, 3.495, 10.099], [1.905, 10.563, 4.677], [1.309, 2.798, 4.765], [10.126, 2.552, 8.058], [9.088, 9.264, 5.91], [1.16, 8.749, 0.467], [9.835, 0.986, 1.731], [2.935, 7.86, 7.987], [6.335, 4.93, 2.183], [9.316, 8.755, 1.705], [7.584, 6.116, 9.84], [7.274, 7.266, 4.47], [2.087, 0.528, 2.029], [4.228, 5.334, 3.345], [10.148, 6.946, 7.235], [3.992, 9.29, 10.028], [0.86, 3.3, 10.345], [7.582, 7.673, 7.552], [6.934, 9.251, 10.117]], "Ti": [[5.055, 6.338, 1.898], [8.624, 6.15, 8.28], [3.007, 8.979, 4.453], [2.923, 5.576, 0.253], [4.3, 2.585, 8.544], [0.315, 9.709, 5.693], [3.835, 9.513, 8.19], [5.4, 3.732, 3.438], [5.749, 0.036, 10.298]], "Y": [[8.147, 5.549, 3.402], [6.403, 3.727, 0.286], [2.967, 1.634, 5.757], [0.888, 7.45, 9.071]], "Zr": [[8.16, 2.025, 8.752], [0.391, 7.356, 2.135], [2.291, 4.269, 3.549], [9.753, 3.01, 5.915], [8.08, 1.785, 2.669], [8.767, 9.275, 7.977], [5.475, 0.23, 3.191], [0.611, 1.213, 3.464], [6.148, 7.893, 5.984], [3.536, 6.183, 6.919], [3.088, 9.335, 1.299], [7.871, 7.694, 0.424], [10.269, 10.174, 0.418], [2.227, 2.214, 0.791], [9.933, 4.413, 0.631], [6.296, 0.676, 6.165], [1.028, 4.079, 8.455], [6.199, 4.073, 6.78], [0.283, 6.219, 5.403], [8.418, 8.984, 3.85], [0.818, 0.828, 8.231]]}}, "run_times": ["melt and quench on the learned potential PET-MAD-S 1.6 (with VASP's single points, to correct its pressure), 6 runs (98 to 100 atoms): 4,254 to 9,367 s each on 4 vCPUs (AMD EPYC, Intel Xeon).", "r²SCAN+rVV10 relaxation in VASP, 6 runs (98 to 100 atoms): 453 to 1,515 s each on 16 vCPUs (AMD EPYC, Intel Xeon).", "r²SCAN response to a field in VASP, 4 runs (100 atoms): 1,196 to 1,930 s each on 16 vCPUs (AMD EPYC, Intel Xeon).", "r²SCAN+rVV10 force constants in VASP, 4 runs (100 atoms): 714 to 1,115 s each on 16 vCPUs (AMD EPYC).", "r²SCAN+rVV10 elastic constants in VASP, 6 runs (98 to 100 atoms): 1,042 to 1,520 s each on 16 vCPUs (AMD EPYC, Intel Xeon).", "HSE06 levels in VASP, 4 runs (100 atoms): 287 to 367 s each on 16 vCPUs (AMD EPYC).", "r²SCAN optical spectrum in VASP, 4 runs (100 atoms): 809 to 1,077 s each on 16 vCPUs (AMD EPYC, Intel Xeon)."]}